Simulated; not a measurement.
{"formula": "Sr3B2S6", "space_group": "C2/c", "property": "point defect", "of": {"defect": "interstitial Sr"}, "method": {"name": "HSE06 supercell at one k-point, with the atoms held where r²SCAN left them after a search in PBEsol, and corrected for its size", "program": "VASP 6.6.1, with our DFT code for the band gap and the permittivities, and pydefect 0.10.1 for the correction"}, "notes": ["Charges from +2 to −2 were calculated, in a supercell of 66 atoms whose images lie 10.2 Å apart. There, at one mean-value k-point, away from Γ, VASP relaxed eleven defect structures with PBEsol, and then, with r²SCAN, the best at each charge that the defect held. A relaxation stops, often at its first step in the second functional, once it is predicted to gain under 4 meV more in the first or 8 meV in the second, and that gain is counted. One that runs out of steps may have up to 50 meV left. The size correction (after Kumagai and Oba) uses a static permittivity of 8.8 to 9.2 by axis.", "A charge more negative than 0 would be unusual for this defect, and isn't counted.", "Only its likeliest places were calculated, so a lower one may have been missed. Only the nearest neighbours are listed, so longer bonds may be left out.", "The remaining notes are on the crystal's structure and ground state.", "The gap in r²SCAN is typically 20 to 30% too narrow, by our tests."], "caution": "Some of these results are doubtful; see the notes after them.", "values": {"host_band_gap_eV": 3.3, "stable_charges": [2, 1, 0], "further_charges_may_be_stable": true, "transition_levels": [{"charges": "+2/+1", "above_valence_band_eV": 2.14, "below_conduction_band_eV": 1.16}, {"charges": "+1/0", "above_valence_band_eV": 2.68, "below_conduction_band_eV": 0.62}]}, "structure": {"cell": {"a": 10.241, "b": 6.646, "c": 15.512, "beta": 102.3}, "sites": [["Sr", "4e", 0, 0.0192, 0.25], ["Sr", "8f", 0.1628, 0.4862, 0.5868], ["B", "8f", 0.1386, 0.3967, 0.8649], ["S", "8f", 0.0744, 0.2027, 0.9294], ["S", "8f", 0.111, 0.3416, 0.3923], ["S", "8f", 0.2218, 0.3069, 0.7801]], "relaxed_in": "r²SCAN", "starting_structure": "a measured one from the Crystallography Open Database"}, "ground_state": {"method": "r²SCAN", "program": "our DFT code", "energy_above_hull_meV_per_atom": 0, "magnetic_order": "none"}, "notes_on_the_results": {"notes": ["VASP then ran HSE06 on five of the defect's structures and on the perfect cell, with the atoms held. Those are the states that were stable in r²SCAN or might become so, and the hybrid hasn't tested any other charge. The valence-band top is the perfect cell's highest level, moved by r²SCAN's step from its k-point to the true top, and the gap of 3.3 eV is HSE06's by our DFT code.", "The study in r²SCAN has these doubts. At a charge of −1, but for the move of the conduction-band bottom to HSE06's, electrons are bound hardly more deeply than in the perfect crystal, if at all, and may lie on the host. So that charge isn't counted. Whether a charge more negative than 0 is stable isn't known, since that turns on an energy that this method can't give. The hybrid ran only on its structures, so a level beside a charge of −1 isn't settled here either.", "As the Fermi level rises through the gap, the defect's charge seems to go from +2 to +1, then 0, then −1. (+2/+1) lies 2.14 eV above the valence-band top and 1.16 eV below the conduction-band bottom. (+1/0) lies 2.68 eV above the valence-band top and 0.62 eV below the conduction-band bottom. (0/−1) isn't settled, and came out 3.24 eV above the valence-band top and 0.07 eV below the conduction-band bottom.", "Counting from the valence-band top, the study from r²SCAN's energies, in the same gap, has (+2/+1) at 2.05 eV; (+1/0) at 2.67 eV; (0/−1) at 3.12 eV. Not all of that study's levels are settled.", "At a charge of +2, it has 5 S at 2.70 to 3.21 Å and 1 B at 2.85 Å. At a charge of +1, with one unpaired electron and 59% of the atoms' spin on one B, it has 1 B at 2.72 Å, 4 S at 2.75 to 2.86 Å and 4 Sr at 3.62 to 3.74 Å. At a charge of 0, it has 1 B at 2.72 Å, 5 S at 2.80 to 3.16 Å and 4 Sr at 3.54 to 3.72 Å. At a charge of −1, with one unpaired electron and 59% of the atoms' spin on two B, it has 1 B at 2.78 Å, 5 S at 2.80 to 3.11 Å and 4 Sr at 3.55 to 3.71 Å.", "At a charge of −1 the defect has more electrons than its kind usually holds. The extra electrons may be trapped on the host's atoms beside it, and no run shows whether they would be lower if trapped far away.", "In r²SCAN another spin lay about as low at a charge of 0. The hybrid wasn't run with that spin, so such a charge may be more stable than it seems here.", "HSE06 often makes so wide a gap too narrow, by a few tenths of an eV or, in the widest, by over 2 eV, so levels may lie further from one edge or both than is given, and one just inside the true gap may be missed."], "on_the_method": {"known_error": "This sort of defect wasn't checked systematically, but donors' levels deeper than 0.1 eV were 0.3 eV from measured ones on average, and anion vacancies' 0.5 eV."}}, "run_times": {"this_property": ["Our DFT code, r²SCAN single point (22 atoms, 24 k-points): 12 s on 4 vCPUs (AMD EPYC).", "Our DFT code, HSE06 single point with band energies (22 atoms, 30 k-points, bands at 4 k-points): 2.3 min on 32 vCPUs (AMD EPYC).", "Our DFT code, r²SCAN single point with band energies (22 atoms, 36 k-points, bands at 4 k-points): 18 s on 4 vCPUs (AMD EPYC).", "Our DFT code, r²SCAN DFPT Γ-point phonons, permittivity and Born charges with their ground state (22 atoms, 32 k-points, further k-points of its own for the field's response): 81 s on 16 vCPUs (AMD EPYC).", "pydefect, finite-size charge corrections, 16 runs: 2 to 3 s each on 4 vCPUs (AMD EPYC), summing to 38 s.", "Its runs, timed or not, include those on the perfect crystal, and the semilocal search for the defect's structures."]}}